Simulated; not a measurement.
{"formula": "ZrTi2Al2", "space_group": "P4/mbm", "property": "orbital make-up of the electronic states", "method": {"name": "r²SCAN, with Löwdin's projections of the states", "program": "our DFT code", "known_error": "In our tests on 61 crystals, our DFT code and VASP agreed within 0.05 eV on a centre and 1 point on a share nine times in ten, but another choice of orbitals often changes a share by 10 to 60% of itself, and typically moves a centre by 0.1 eV, or by 0.3 for an early metal's d and 0.7 for a metal's p."}, "notes": ["Our DFT code projects the states on free atoms' orbitals, made orthogonal by Löwdin's method, and our own script averages over energy, so counts and shares are approximate.", "A shell's centre is the mean energy of the middle 80% of its filled states, over all its element's atoms, and its marks are the means around their 10% and 90% points. Its count includes its share of the bonds, so a formally empty shell has one too.", "Energies are from the Fermi level, and states are counted down to −17 eV. A shell may have gaps between its marks, so its centre is a mean and needn't be a level. Weight in a distant band can pull a mark far out, and the centre too.", "Densities of states are of both spins, and are converged to about 5%, except beside narrow peaks and in dips. Those at the Fermi level are averaged over about 0.1 eV, so beside a steep edge they take in its tail.", "The rest of the states lies in shells that aren't named, such as most elements' outer s, or in no orbital, as between the atoms. Most metals' empty p shells aren't projected on, so their neighbours' counts and shares take in part of that weight.", "The remaining notes are on the crystal's structure and ground state.", "r²SCAN can give a metal moments that are too large, or that the real one lacks, and can choose the wrong order."], "values": {"filled_shells": {"Zr 4d": {"electrons_per_atom": 3.1, "centre_eV": -1.38, "lower_mark_eV": -3.6, "upper_mark_eV": -0.4}, "Ti 3d": {"electrons_per_atom": 2.9, "centre_eV": -1.2, "lower_mark_eV": -3.4, "upper_mark_eV": -0.3}, "Al 3p": {"electrons_per_atom": 2.4, "centre_eV": -2.43, "lower_mark_eV": -5.5, "upper_mark_eV": -0.8}}, "states_at_the_fermi_level_per_eV_per_atom": 0.71, "mean_states_per_eV_per_atom_in_ranges_from_the_fermi_level": {"−1.5 to 0 eV": 1.06, "−0.3 to 0 eV": 0.72, "0 to 0.3 eV": 0.61, "0 to 1.5 eV": 0.71}, "shares_at_the_fermi_level_percent": {"Ti 3d": 52, "Zr 4d": 25, "Al 3p": 9, "the rest": 14}, "states_at_the_fermi_level_per_eV_per_atom_of_its_element": {"Zr 4d": 0.87, "Ti 3d": 0.93, "Al 3p": 0.17}}, "structure": {"cell": {"a": 7.496, "c": 3.207}, "sites": [["Zr", "2a", 0, 0, 0], ["Ti", "4h", 0.1751, 0.6751, 0.5], ["Al", "4g", 0.3783, 0.8783, 0]], "relaxed_in": "r²SCAN", "starting_structure": "a calculated one from the Alexandria database"}, "ground_state": {"method": "r²SCAN", "program": "our DFT code", "energy_above_hull_meV_per_atom": 60, "magnetic_order": "antiferromagnetic"}, "notes_on_the_results": {"notes": ["Within 1.5 eV of the Fermi level the density of states, per eV and atom and averaged over about 0.1 eV, is highest (1.34) at −1.00 eV. It stays above half of that from −1.88 to −0.18 eV, which reaches beyond those 1.5 eV. Within 1.5 eV of the Fermi level it is lowest (0.46) at +0.40 eV."]}, "run_times": {"this_property": ["Our DFT code, r²SCAN single point with density of states (20 atoms, 150 k-points, 810-point k-mesh for the density of states, spin-polarised): 42 s on 16 vCPUs (AMD EPYC)."]}}